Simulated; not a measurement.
{"material": "SrNb4O6", "space_group": "P4/mmm (123)", "method": "Plane-wave PAW DFT in our DFT code, on a perfect, fully ordered crystal, which may really be disordered, or stable only at another pressure or temperature. The main method, r²SCAN, relaxed it at 0 K within its space group, and searched its primitive cell for a lower electronic or magnetic state. Its Fermi surface is in r²SCAN, PBEsol, LAK (the meta-GGA of Lebeda, Aschebrock and Kümmel), HSE06 and r²SCAN with spin–orbit coupling, all from that structure and any moments, with no further search. Spin–orbit coupling is left out unless it's named. The interpolated bands were cut into sheets at a row of energies, for a thermal mean at 295 K, and Chambers's formula was summed over the electrons' semiclassical orbits on them, without magnetic breakdown. Except in any section on phonons, the scattering isn't calculated. Every state is assumed to have either the same mean free path λ or the same relaxation time, whose size then cancels from the weak-field Hall coefficient. In LAK and HSE06 the sheets are the program's coarser ones, since the run with the usual ones failed. The Hall tensors for assumed scattering in r²SCAN, PBEsol, LAK, HSE06 and r²SCAN with spin–orbit coupling, at 295 and 0 K, and any bands' parts of them, come instead from further runs, in which our own code summed the weak-field limit of Chambers's formula over the sheets' triangles, with no orbits. Those sheets were cut at the usual accuracy.", "definitions": "The Hall tensor R is that of E = (R B) × J, and is negative for electrons. Its mean is a third of its trace. The Hall density is 1/|eR|, from that mean, and counts the carriers only for a single round pocket. ρλ is the resistivity times an equal path, and its mean is that of the mean conductivity. The Hall mobility is the size of the mean R over the mean resistivity, so in an anisotropic metal it mixes directions. It's left out where the anisotropy is extreme, or puts it above the mobility for every choice of axes. The ballistic conductance is per area of the named plane. x lies along a, y in the plane of a and b, and z at right angles to both.", "tests": "Our tests, as shares of a Hall tensor's largest component (or of 0.5e-10 m³/C, if that is more), for assumed scattering: in the main method, finer meshes and sheets moved about 4,000 metals' tensors at 0 K by a median 0.3%, about one in 100 by over 10%, and the worst by 56%. Our own sum over the triangles stands in for the orbits where the usual sheets failed, where ρλ differs over tenfold between directions, or where the tensors at 0 and 295 K lie very far apart. In PBEsol, VASP with BoltzTraP2 repeated 131 cells of up to 8 atoms within a median 2.5% for equal paths and 5% for equal times, though a tenth were over about 20% off, and the worst 73%. The finer settings moved the mean transverse magnetoresistance at 100 T nm by a median 0.3% of itself and up to 20%, where it's over 0.001%. HSE06's k-mesh is twice as coarse as the others', and neither it nor the phonons' meshes were tested.", "lab_check": "Our Hall coefficients missed their lab check, which was fixed beforehand for equal paths. In 15 nonmagnetic compounds at room temperature, two of them silicides and none an aluminide, the main method's differed from the measured ones by a median 59%, with one sign wrong, and 5 of 14 elements' signs were wrong too. For equal times the compounds' differed by 57%, with no sign wrong. With the phonons' own scattering they differed by 39%, with no sign wrong, in the 14 that gave a value. Most of the measurements are of films or were read off figures, and three doubtful ones were left out. Other studies of three of our worst misses, which we looked for only afterwards, differ from those used by up to tenfold and lie nearer to ours, so these figures may overstate our errors up to twofold.", "doubts": ["Some of these results are doubtful; see the notes after them."], "with_the_phonons'_scattering": "Its phonons weren't calculated, so its stability is unchecked too.", "Hall_coefficient_at_295_K_for_assumed_scattering_1e-10_m3_C": {"r²SCAN": {"equal_mean_free_paths": {"field along a": 8.64, "field along c": -2.87, "mean": 4.81}, "equal_relaxation_times": {"field along a": 1.03, "field along c": -2.58, "mean": -0.172}}, "PBEsol": {"equal_mean_free_paths": {"field along a": -0.154, "field along c": -2.49, "mean": -0.932}, "equal_relaxation_times": {"field along a": 1.73, "field along c": -2.36, "mean": 0.368}}, "LAK": {"equal_mean_free_paths": {"field along a": 2.87, "field along c": -3.76, "mean": 0.658}, "equal_relaxation_times": {"field along a": -3.12, "field along c": -2.63, "mean": -2.96}}, "HSE06": {"equal_mean_free_paths": {"field along a": -4.44, "field along c": -6.41, "mean": -5.1}, "equal_relaxation_times": {"field along a": -5.76, "field along c": -3.23, "mean": -4.92}}, "r²SCAN with spin–orbit coupling": {"equal_mean_free_paths": {"field along a": 9.4, "field along c": -2.94, "mean": 5.29}, "equal_relaxation_times": {"field along a": 0.373, "field along c": -2.58, "mean": -0.609}}}, "its_mean_for_equal_paths": {"sign": "The methods disagree on its sign.", "range_across_methods_1e-10_m3_C": 10.4, "as_percent_of_their_mean_size": 310.0, "equal_times_give_the_opposite_sign_in": ["r²SCAN", "PBEsol", "LAK", "r²SCAN with spin–orbit coupling"]}, "from_that_mean": {"HSE06": {"sign": "as of electrons", "Hall_density_1e22_per_cm3": 1.22, "Hall_density_per_atom": 0.157}}, "by_band_in_r²SCAN_for_equal_paths": {"about": "The bands near the Fermi level, upwards in energy, but for those with next to no part. Two that a screw axis sticks together on a face of the zone count as one.", "bands": [{"percent_of_the_conductivity": 2.8, "part_of_the_mean_Hall_coefficient_1e-10_m3_C": 5.67}, {"percent_of_the_conductivity": 10.8, "part_of_the_mean_Hall_coefficient_1e-10_m3_C": 0.394}, {"percent_of_the_conductivity": 25.9, "part_of_the_mean_Hall_coefficient_1e-10_m3_C": 4.23}, {"percent_of_the_conductivity": 42.6, "part_of_the_mean_Hall_coefficient_1e-10_m3_C": -4.56}, {"percent_of_the_conductivity": 11.2, "part_of_the_mean_Hall_coefficient_1e-10_m3_C": -0.514}, {"percent_of_the_conductivity": 6.6, "part_of_the_mean_Hall_coefficient_1e-10_m3_C": -0.42}]}, "magnetoresistance": {"about": "The rise of the resistivity in a field, in % and to no finer than 0.001, for equal paths. It depends only on the field times the path. A mean is over fields and currents along x, y and z. These values have no lab check.", "transverse_mean": {"r²SCAN": {"100 T nm": 2.1, "1000 T nm": 93.0}, "PBEsol": {"100 T nm": 2.3, "1000 T nm": 96.0}, "LAK": {"100 T nm": 2.4, "1000 T nm": 110.0}, "HSE06": {"100 T nm": 2.4, "1000 T nm": 100.0}, "r²SCAN with spin–orbit coupling": {"100 T nm": 1.7, "1000 T nm": 89.0}}, "longitudinal_mean": {"r²SCAN": {"100 T nm": 1.4, "1000 T nm": 20.0}, "PBEsol": {"100 T nm": 1.3, "1000 T nm": 17.0}, "LAK": {"100 T nm": 2.0, "1000 T nm": 34.0}, "HSE06": {"100 T nm": 2.0, "1000 T nm": 35.0}, "r²SCAN with spin–orbit coupling": {"100 T nm": 1.0, "1000 T nm": 18.0}}, "in_r²SCAN_at_100_T_nm": {"field along x": {"current along x": 0.12, "current along y": 0.24, "current along z": 4.5}, "field along y": {"current along x": 0.24, "current along y": 0.12, "current along z": 4.5}, "field along z": {"current along x": 1.5, "current along y": 1.5, "current along z": 4.0}}}, "Fermi_surface": {"r²SCAN": {"rho_lambda_1e-16_ohm_m2": {"along a": 17.7, "along c": 475.0, "mean": 26.1}, "mean_speed_1e5_m_s": 4.99, "ballistic_conductance_1e15_S_m2": {"(001)": 0.0435, "(100)": 0.358, "(110)": 0.361, "(101)": 0.347, "(111)": 0.355}}, "PBEsol": {"rho_lambda_1e-16_ohm_m2": {"along a": 16.7, "along c": 375.0, "mean": 24.6}, "mean_speed_1e5_m_s": 4.98, "ballistic_conductance_1e15_S_m2": {"(001)": 0.0517, "(100)": 0.38, "(110)": 0.384, "(101)": 0.368, "(111)": 0.379}}, "LAK": {"rho_lambda_1e-16_ohm_m2": {"along a": 18.4, "along c": 836.0, "mean": 27.3}, "mean_speed_1e5_m_s": 4.97, "ballistic_conductance_1e15_S_m2": {"(001)": 0.0339, "(100)": 0.345, "(110)": 0.345, "(101)": 0.334, "(111)": 0.34}}, "HSE06": {"rho_lambda_1e-16_ohm_m2": {"along a": 19.3, "along c": 1050.0, "mean": 28.6}, "mean_speed_1e5_m_s": 6.11, "ballistic_conductance_1e15_S_m2": {"(001)": 0.0327, "(100)": 0.331, "(110)": 0.328, "(101)": 0.321, "(111)": 0.323}}, "r²SCAN with spin–orbit coupling": {"rho_lambda_1e-16_ohm_m2": {"along a": 17.9, "along c": 522.0, "mean": 26.4}, "mean_speed_1e5_m_s": 4.95, "ballistic_conductance_1e15_S_m2": {"(001)": 0.0408, "(100)": 0.354, "(110)": 0.357, "(101)": 0.343, "(111)": 0.352}}}, "at_0_K": {"Hall_coefficient_1e-10_m3_C": {"r²SCAN": {"equal_mean_free_paths": {"field along a": 10.7, "field along c": -2.86, "mean": 6.21}, "equal_relaxation_times": {"field along a": 1.58, "field along c": -2.6, "mean": 0.183}}}, "largest_change_of_a_component_with_finer_meshes_and_sheets_in_r²SCAN": {"equal_mean_free_paths": {"1e-10_m3_C": 0.051, "percent_of_the_largest_component": 0.5}, "equal_relaxation_times": {"1e-10_m3_C": 0.05, "percent_of_the_largest_component": 1.9}}}, "copper_calculated_likewise": {"Hall_coefficient_at_295_K_1e-10_m3_C": {"with_the_phonons'_scattering": {"r²SCAN": -0.399, "PBEsol": -0.389, "RPBE": -0.477}, "equal_mean_free_paths": {"r²SCAN": -0.357, "PBEsol": -0.358, "LAK": -0.35, "HSE06": -0.375}, "equal_relaxation_times": {"r²SCAN": -0.452, "PBEsol": -0.453, "LAK": -0.444, "HSE06": -0.472}}, "transverse_magnetoresistance_at_100_T_nm_percent": {"r²SCAN": 0.027, "PBEsol": 0.027, "LAK": 0.027, "HSE06": 0.028}}, "structure_in_r²SCAN": {"conventional_cell": {"lengths_A": [4.1717, 4.1717, 16.2361], "angles_deg": [90.0, 90.0, 90.0]}, "primitive_vectors_A": [[4.1717, 0.0, 0.0], [0.0, 4.1717, 0.0], [0.0, 0.0, 16.2361]], "fractional_sites": [["Sr", 0.0, 0.0, 0.1248], ["Sr", 0.0, 0.0, 0.8752], ["Nb", 0.5, 0.5, 0.0], ["Nb", 0.5, 0.5, 0.5], ["Nb", 0.5, 0.5, 0.2484], ["Nb", 0.5, 0.5, 0.7516], ["Nb", 0.0, 0.5, 0.3685], ["Nb", 0.5, 0.0, 0.3685], ["Nb", 0.0, 0.5, 0.6315], ["Nb", 0.5, 0.0, 0.6315], ["O", 0.0, 0.5, 0.5], ["O", 0.5, 0.0, 0.5], ["O", 0.0, 0.5, 0.0], ["O", 0.5, 0.0, 0.0], ["O", 0.0, 0.0, 0.3739], ["O", 0.0, 0.0, 0.6261], ["O", 0.5, 0.5, 0.1191], ["O", 0.5, 0.5, 0.8809], ["O", 0.0, 0.5, 0.2379], ["O", 0.5, 0.0, 0.2379], ["O", 0.0, 0.5, 0.7621], ["O", 0.5, 0.0, 0.7621]]}, "notes_on_the_results": {"doubts": ["In HSE06 the program warned of a possible lower state, with a gap or unpaired spins, though true metals can get that warning too. None was searched for.", "The mean Hall coefficient's sign depends on the scattering: r²SCAN's for equal paths is the opposite of that for equal times, and so may be wrong.", "In r²SCAN its ρλ differs 27-fold between directions, so a polycrystal's Hall coefficient can lie far from this mean.", "In r²SCAN, PBEsol, LAK, HSE06 and r²SCAN with spin–orbit coupling it conducts so poorly in some direction that the Hall components with the current or the Hall voltage along it, and so their mean, may be numerically unsure.", "In PBEsol the Hall tensor's terms change sharply with energy, which our row of energies may not resolve, so at 295 K it may be 10% off or more."]}, "run_times": ["r²SCAN relaxation of the crystal, with a search for lower electronic states, in our DFT code (22 atoms): 469 s on 32 vCPUs (Intel Xeon).", "r²SCAN Fermi sheets at 295 K, with their orbits in a magnetic field, in our DFT code (22 atoms): 713 s on 16 vCPUs (AMD EPYC).", "r²SCAN Fermi sheets at 0 K, with their orbits in a magnetic field, in our DFT code, 2 runs (22 atoms): 88 to 226 s each on 16 vCPUs (Intel Xeon).", "PBEsol Fermi sheets at 295 K, with their orbits in a magnetic field, in our DFT code (22 atoms): 159 s on 16 vCPUs (AMD EPYC).", "LAK Fermi sheets at 295 K, with their orbits in a magnetic field, in our DFT code, in which at least one calculation stopped for want of memory: 269 s on 16 vCPUs (Intel Xeon).", "LAK Fermi sheets at 295 K, with their orbits in a magnetic field, in our DFT code (22 atoms): 78 s on 16 vCPUs (Intel Xeon).", "HSE06 Fermi sheets at 295 K, with their orbits in a magnetic field, in our DFT code, in which at least one calculation stopped for want of memory: 269 s on 16 vCPUs (AMD EPYC).", "HSE06 Fermi sheets at 295 K, with their orbits in a magnetic field, in our DFT code (22 atoms): 78 s on 16 vCPUs (AMD EPYC).", "r²SCAN with spin–orbit coupling Fermi sheets at 295 K, with their orbits in a magnetic field, in our DFT code (22 atoms): 758 s on 16 vCPUs (Intel Xeon).", "r²SCAN Fermi sheets at 295 K, for the sum over their triangles, in our DFT code (22 atoms): 309 s on 16 vCPUs (Intel Xeon).", "PBEsol Fermi sheets at 295 K, for the sum over their triangles, in our DFT code (22 atoms): 226 s on 16 vCPUs (AMD EPYC).", "LAK Fermi sheets at 295 K, for the sum over their triangles, in our DFT code (22 atoms): 643 s on 16 vCPUs (Intel Xeon).", "HSE06 Fermi sheets at 295 K, for the sum over their triangles, in our DFT code (22 atoms): 1,252 s on 16 vCPUs (Intel Xeon).", "r²SCAN with spin–orbit coupling Fermi sheets at 295 K, for the sum over their triangles, in our DFT code (22 atoms): 636 s on 16 vCPUs (AMD EPYC).", "r²SCAN Fermi sheets at 0 K, for the sum over their triangles, in our DFT code (22 atoms): 61 s on 16 vCPUs (AMD EPYC)."]}